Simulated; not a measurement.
{"series": "A free film of a compound in the phase polar orthorhombic (Pca2₁) with (110) faces, 8 layers of cations thick, at -1.5% biaxial strain, bare", "what_changes": "the compound", "about": "These values are gathered from the members' own records, and the series may have further members that aren't given here. A pair of members is compared in the methods that have both. The methods disagree on it if two put it in opposite orders, each by more than any stated margin, and it's otherwise too close to tell if one is within that margin. Signs are counted likewise. A percentage is null where the mean size is within the margin. Agreement between methods doesn't show that they're right.", "quantities": [{"quantity": "the mean surface energy of its two faces, in J/m²", "methods_and_checks": ["Single points, in VASP unless another code is named, on r²SCAN+rVV10 structures that the learned potential PET-MAD searched, at 0 K with static nuclei. One-shot HSE06 is HSE06's energy and levels on r²SCAN+rVV10's orbitals, without self-consistency. r²SCAN+rVV10's bare surface energies, as means over Wulff shapes, against 17 measured on oxides, nearly all by calorimetry on powders: 28% off on average (our mark is 25%), and 7 are too large in size; the changes between them are 79% off (mark 50%), and 37 of 49 go the right way. This missed our marks. The measurements disagree too: monoclinic ZrO2 has 3.45 J/m² by its heat of solution (Radha et al., 2009), and 1.93 by that of adsorbing water (Drazin and Castro, 2015). r²SCAN+rVV10's shifts of the outer atoms, against 18 from diffraction on TiO2, Al2O3, MgO and ZnO: 64% off on average (our mark is 40%), and 12 are too large in size; 16 of 18 have the right sign. This missed our marks. A search with twice the effort, from another seed, found a lower form, by over 0.02 J/m², in 0 of 40 bare films that keep their phase. The largest gain was 0.00 J/m², or 0% of their mean surface energy. The records give the forms so found, but a film with no such start may have missed as much."], "members": [{"member": "HfO2", "r²SCAN+rVV10": 2.168, "r²SCAN": 1.909, "PBEsol": 1.763, "LDA": 1.96, "one-shot HSE06": 1.753, "HSE06": 1.745}, {"member": "ZrO2", "r²SCAN+rVV10": 1.969, "r²SCAN": 1.73, "PBEsol": 1.598, "LDA": 1.799, "one-shot HSE06": 1.602, "HSE06": 1.599}, {"member": "Hf0.5Zr0.5O2", "r²SCAN+rVV10": 2.052, "r²SCAN": 1.804, "PBEsol": 1.669, "LDA": 1.867, "one-shot HSE06": 1.669, "HSE06": 1.666}], "agreement": {"margin": 0.02, "all methods": {"on_each_member's_sign": {"agree": 3, "disagree": 0}, "on_each_pair's_order": {"agree": 3, "disagree": 0}}, "r²SCAN against r²SCAN+rVV10": {"on_each_member's_sign": {"agree": 3, "disagree": 0}, "on_each_pair's_order": {"agree": 3, "disagree": 0}, "mean_difference": -0.249, "mean_absolute_difference_as_percent_of_the_mean_size": 12.1, "mean_absolute_difference_in_changes_between_members_as_percent_of_their_mean_size": 10.1}, "PBEsol against r²SCAN+rVV10": {"on_each_member's_sign": {"agree": 3, "disagree": 0}, "on_each_pair's_order": {"agree": 3, "disagree": 0}, "mean_difference": -0.386, "mean_absolute_difference_as_percent_of_the_mean_size": 18.7, "mean_absolute_difference_in_changes_between_members_as_percent_of_their_mean_size": 17.1}, "LDA against r²SCAN+rVV10": {"on_each_member's_sign": {"agree": 3, "disagree": 0}, "on_each_pair's_order": {"agree": 3, "disagree": 0}, "mean_difference": -0.188, "mean_absolute_difference_as_percent_of_the_mean_size": 9.1, "mean_absolute_difference_in_changes_between_members_as_percent_of_their_mean_size": 19.1}, "one-shot HSE06 against r²SCAN+rVV10": {"on_each_member's_sign": {"agree": 3, "disagree": 0}, "on_each_pair's_order": {"agree": 3, "disagree": 0}, "mean_difference": -0.388, "mean_absolute_difference_as_percent_of_the_mean_size": 18.8, "mean_absolute_difference_in_changes_between_members_as_percent_of_their_mean_size": 24.1}, "HSE06 against r²SCAN+rVV10": {"on_each_member's_sign": {"agree": 3, "disagree": 0}, "on_each_pair's_order": {"agree": 3, "disagree": 0}, "mean_difference": -0.393, "mean_absolute_difference_as_percent_of_the_mean_size": 19.0, "mean_absolute_difference_in_changes_between_members_as_percent_of_their_mean_size": 26.6}}}, {"quantity": "the film's energy over the compound's usual crystal, in meV per cation", "methods_and_checks": ["Single points, in VASP unless another code is named, on r²SCAN+rVV10 structures that the learned potential PET-MAD searched, at 0 K with static nuclei. One-shot HSE06 is HSE06's energy and levels on r²SCAN+rVV10's orbitals, without self-consistency. r²SCAN+rVV10's bare surface energies, as means over Wulff shapes, against 17 measured on oxides, nearly all by calorimetry on powders: 28% off on average (our mark is 25%), and 7 are too large in size; the changes between them are 79% off (mark 50%), and 37 of 49 go the right way. This missed our marks. The measurements disagree too: monoclinic ZrO2 has 3.45 J/m² by its heat of solution (Radha et al., 2009), and 1.93 by that of adsorbing water (Drazin and Castro, 2015). r²SCAN+rVV10's shifts of the outer atoms, against 18 from diffraction on TiO2, Al2O3, MgO and ZnO: 64% off on average (our mark is 40%), and 12 are too large in size; 16 of 18 have the right sign. This missed our marks. A search with twice the effort, from another seed, found a lower form, by over 0.02 J/m², in 0 of 40 bare films that keep their phase. The largest gain was 0.00 J/m², or 0% of their mean surface energy. The records give the forms so found, but a film with no such start may have missed as much."], "members": [{"member": "HfO2", "r²SCAN+rVV10": 666.2, "r²SCAN": 618.9, "PBEsol": 569.0, "LDA": 590.2, "one-shot HSE06": 582.2, "HSE06": 580.6}, {"member": "ZrO2", "r²SCAN+rVV10": 609.3, "r²SCAN": 563.8, "PBEsol": 515.0, "LDA": 540.2, "one-shot HSE06": 531.8, "HSE06": 531.4}, {"member": "Hf0.5Zr0.5O2", "r²SCAN+rVV10": 633.0, "r²SCAN": 586.7, "PBEsol": 538.2, "LDA": 561.1, "one-shot HSE06": 554.0, "HSE06": 553.5}], "agreement": {"margin": 3.0, "all methods": {"on_each_member's_sign": {"agree": 3, "disagree": 0}, "on_each_pair's_order": {"agree": 3, "disagree": 0}}, "r²SCAN against r²SCAN+rVV10": {"on_each_member's_sign": {"agree": 3, "disagree": 0}, "on_each_pair's_order": {"agree": 3, "disagree": 0}, "mean_difference": -46.4, "mean_absolute_difference_as_percent_of_the_mean_size": 7.3, "mean_absolute_difference_in_changes_between_members_as_percent_of_their_mean_size": 3.2}, "PBEsol against r²SCAN+rVV10": {"on_each_member's_sign": {"agree": 3, "disagree": 0}, "on_each_pair's_order": {"agree": 3, "disagree": 0}, "mean_difference": -95.4, "mean_absolute_difference_as_percent_of_the_mean_size": 15.0, "mean_absolute_difference_in_changes_between_members_as_percent_of_their_mean_size": 5.1}, "LDA against r²SCAN+rVV10": {"on_each_member's_sign": {"agree": 3, "disagree": 0}, "on_each_pair's_order": {"agree": 3, "disagree": 0}, "mean_difference": -72.3, "mean_absolute_difference_as_percent_of_the_mean_size": 11.4, "mean_absolute_difference_in_changes_between_members_as_percent_of_their_mean_size": 12.1}, "one-shot HSE06 against r²SCAN+rVV10": {"on_each_member's_sign": {"agree": 3, "disagree": 0}, "on_each_pair's_order": {"agree": 3, "disagree": 0}, "mean_difference": -80.2, "mean_absolute_difference_as_percent_of_the_mean_size": 12.6, "mean_absolute_difference_in_changes_between_members_as_percent_of_their_mean_size": 11.4}, "HSE06 against r²SCAN+rVV10": {"on_each_member's_sign": {"agree": 3, "disagree": 0}, "on_each_pair's_order": {"agree": 3, "disagree": 0}, "mean_difference": -81.0, "mean_absolute_difference_as_percent_of_the_mean_size": 12.7, "mean_absolute_difference_in_changes_between_members_as_percent_of_their_mean_size": 13.5}}}, {"quantity": "the film's gap, in eV", "methods_and_checks": ["Single points, in VASP unless another code is named, on r²SCAN+rVV10 structures that the learned potential PET-MAD searched, at 0 K with static nuclei. One-shot HSE06 is HSE06's energy and levels on r²SCAN+rVV10's orbitals, without self-consistency. The crystals' ionisation energies in HSE06, one-shot or self-consistent, against 9 from photoemission on oxides and GaN: 7% off on average (our mark is 10%), and 3 are too large in size; the changes between them are 71% off (mark 50%), and 24 of 27 go the right way. This missed our marks. A search with twice the effort, from another seed, found a lower form, by over 0.02 J/m², in 0 of 40 bare films that keep their phase. The largest gain was 0.00 J/m², or 0% of their mean surface energy. The records give the forms so found, but a film with no such start may have missed as much. One-shot gaps are wider than self-consistent ones by 10% in TiO2, 32% in CeO2, and within 5% of them in our other compounds that had both."], "members": [{"member": "HfO2", "r²SCAN+rVV10": 4.12, "one-shot HSE06": 5.08, "HSE06": 4.97}, {"member": "ZrO2", "r²SCAN+rVV10": 3.89, "one-shot HSE06": 5.08, "HSE06": 4.97}, {"member": "Hf0.5Zr0.5O2", "r²SCAN+rVV10": 3.92, "one-shot HSE06": 5.12, "HSE06": 4.99}], "agreement": {"margin": 0.05, "all methods": {"on_each_member's_sign": {"agree": 3, "disagree": 0}, "on_each_pair's_order": {"agree": 0, "disagree": 0, "too_close_to_tell": 3}}, "one-shot HSE06 against r²SCAN+rVV10": {"on_each_member's_sign": {"agree": 3, "disagree": 0}, "on_each_pair's_order": {"agree": 0, "disagree": 0, "too_close_to_tell": 3}, "mean_difference": 1.12, "mean_absolute_difference_as_percent_of_the_mean_size": 28.1, "mean_absolute_difference_in_changes_between_members_as_percent_of_their_mean_size": 104.3}, "HSE06 against r²SCAN+rVV10": {"on_each_member's_sign": {"agree": 3, "disagree": 0}, "on_each_pair's_order": {"agree": 0, "disagree": 0, "too_close_to_tell": 3}, "mean_difference": 1.0, "mean_absolute_difference_as_percent_of_the_mean_size": 25.1, "mean_absolute_difference_in_changes_between_members_as_percent_of_their_mean_size": 100.0}}}, {"quantity": "the crystal's ionisation energy through the film's faces, as their mean, in eV", "methods_and_checks": ["Single points, in VASP unless another code is named, on r²SCAN+rVV10 structures that the learned potential PET-MAD searched, at 0 K with static nuclei. One-shot HSE06 is HSE06's energy and levels on r²SCAN+rVV10's orbitals, without self-consistency. The crystals' ionisation energies in HSE06, one-shot or self-consistent, against 9 from photoemission on oxides and GaN: 7% off on average (our mark is 10%), and 3 are too large in size; the changes between them are 71% off (mark 50%), and 24 of 27 go the right way. This missed our marks. A search with twice the effort, from another seed, found a lower form, by over 0.02 J/m², in 0 of 40 bare films that keep their phase. The largest gain was 0.00 J/m², or 0% of their mean surface energy. The records give the forms so found, but a film with no such start may have missed as much. One-shot gaps are wider than self-consistent ones by 10% in TiO2, 32% in CeO2, and within 5% of them in our other compounds that had both."], "members": [{"member": "HfO2", "r²SCAN+rVV10": 6.25, "one-shot HSE06": 7.01, "HSE06": 6.93}, {"member": "ZrO2", "r²SCAN+rVV10": 6.1, "one-shot HSE06": 6.85, "HSE06": 6.77}, {"member": "Hf0.5Zr0.5O2", "r²SCAN+rVV10": 6.15, "one-shot HSE06": 6.9, "HSE06": 6.83}], "agreement": {"margin": 0.05, "all methods": {"on_each_member's_sign": {"agree": 3, "disagree": 0}, "on_each_pair's_order": {"agree": 2, "disagree": 0, "too_close_to_tell": 1}}, "one-shot HSE06 against r²SCAN+rVV10": {"on_each_member's_sign": {"agree": 3, "disagree": 0}, "on_each_pair's_order": {"agree": 2, "disagree": 0, "too_close_to_tell": 1}, "mean_difference": 0.753, "mean_absolute_difference_as_percent_of_the_mean_size": 12.2, "mean_absolute_difference_in_changes_between_members_as_percent_of_their_mean_size": 6.7}, "HSE06 against r²SCAN+rVV10": {"on_each_member's_sign": {"agree": 3, "disagree": 0}, "on_each_pair's_order": {"agree": 2, "disagree": 0, "too_close_to_tell": 1}, "mean_difference": 0.677, "mean_absolute_difference_as_percent_of_the_mean_size": 11.0, "mean_absolute_difference_in_changes_between_members_as_percent_of_their_mean_size": 6.7}}}, {"quantity": "the mean surface stress, in N/m", "methods_and_checks": ["Single points, in VASP unless another code is named, on r²SCAN+rVV10 structures that the learned potential PET-MAD searched, at 0 K with static nuclei. One-shot HSE06 is HSE06's energy and levels on r²SCAN+rVV10's orbitals, without self-consistency. It hasn't been checked against measurements. A search with twice the effort, from another seed, found a lower form, by over 0.02 J/m², in 0 of 40 bare films that keep their phase. The largest gain was 0.00 J/m², or 0% of their mean surface energy. The records give the forms so found, but a film with no such start may have missed as much."], "members": [{"member": "HfO2", "r²SCAN+rVV10": -1.03}, {"member": "ZrO2", "r²SCAN+rVV10": -0.87}, {"member": "Hf0.5Zr0.5O2", "r²SCAN+rVV10": -0.99}]}, {"quantity": "the polar shift in the film's middle, as a percentage of the crystal's", "methods_and_checks": ["Single points, in VASP unless another code is named, on r²SCAN+rVV10 structures that the learned potential PET-MAD searched, at 0 K with static nuclei. One-shot HSE06 is HSE06's energy and levels on r²SCAN+rVV10's orbitals, without self-consistency. It hasn't been checked against measurements. A search with twice the effort, from another seed, found a lower form, by over 0.02 J/m², in 0 of 40 bare films that keep their phase. The largest gain was 0.00 J/m², or 0% of their mean surface energy. The records give the forms so found, but a film with no such start may have missed as much."], "members": [{"member": "HfO2", "r²SCAN+rVV10": 97.0}, {"member": "ZrO2", "r²SCAN+rVV10": 95.0}, {"member": "Hf0.5Zr0.5O2", "r²SCAN+rVV10": 97.0}]}]}